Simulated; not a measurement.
{"formula": "Y2CoRhB2N2", "space_group": "P-4m2", "property": "magnetic moments under pressure", "method": {"name": "r²SCAN, from cells of slightly less and more volume with the shape and atoms relaxed, at 0 K", "program": "dft", "known_error": "In our tests of r²SCAN on three strongly magnetic metals, the net moment's fall with pressure was within 12% of the measured one in two of them, but three times too small in YFe₂, and in 29 crystals whose d ln m/d ln V was 1 or more, another meta-GGA found no magnetic order in half, and typically differed by a factor of two in the rest."}, "caution": "The crystal's structure or ground state is in some doubt; see the notes after the results.", "structure": {"cell": {"a": 3.559, "c": 7.515}, "sites": [["Y", "2g", 0, 0.5, 0.3355], ["Co", "1a", 0, 0, 0], ["Rh", "1b", 0.5, 0.5, 0], ["B", "2g", 0, 0.5, 0.8452], ["N", "2g", 0, 0.5, 0.6453]], "relaxed_in": "r²SCAN", "starting_structure": "a calculated one from the Open Quantum Materials Database"}, "values": {"log_moment_slope_with_log_volume": null, "hydrostatic_bulk_modulus_GPa": 205}, "ground_state": {"method": "r²SCAN", "program": "dft", "energy_above_hull_meV_per_atom": 1, "magnetic_order": "ferromagnetic", "kind_of_order_is_decided_in_this_method": false}, "notes_on_the_results": {"notes": ["With 2% less and more volume (steps of 0.02 in ln V), and the shape and atoms relaxed, in the same magnetic order, the pressure changes by +4.27 and −3.92 GPa, which is a bulk modulus of 205 GPa. Each 1% of volume changes a by 0.37% and c by 0.26%.", "The moments are too weak for a slope, at 0.037 μB per atom. From the squeezed cell to the stretched one, the integral of the spin density's size is 0.036, 0.037 and 0.038 μB per atom.", "The remaining notes are on the crystal's structure and ground state.", "The magnetic order is undecided, since the lowest states are too close to rank with confidence. DFT often gives a metal weak moments that the real one lacks, so this one's may not be real."]}, "run_times": {"this_property": ["r²SCAN relaxation in a fixed cell, 5 runs (8 atoms, 968 k-points, spin-polarised): from 18 s (4 steps) to 45 s (5 steps) on 16 vCPUs, summing to 2.0 min."]}}